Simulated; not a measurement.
{"molecule": "Mn(allyl)", "what": "How (allyl)manganese ionises, takes up an electron and breaks into ions, in the gas", "formula": "C3H5Mn", "ligands": {"allyl": "allyl"}, "about": "Each species is calculated as one molecule in vacuum, in its lowest form found. Molecules are chosen to fill series, and some have never been made.", "series": ["The ions of M(allyl), in the gas", "The ions of MnX, in the gas", "Ions by the loss of allyl from M(allyl), in the gas", "Ions by the loss of X from MnX, in the gas"], "method": {"program": "PySCF 2.15.1, with density fitting. Our own code converges most of its orbitals, by direct minimisation, moves the atoms, and does some of its sums in a faster order.", "structures": "Relaxed in ωB97X-D3(BJ) and def2-TZVP (def2-SVP on C and H past 12 atoms), with core potentials beyond Kr, and with diffuse s and p functions for an anion. Differences of its forces gave the harmonic vibrations. Hirshfeld's charges and spins rest on spherical, spin-restricted Hartree–Fock atoms in their ground configurations, with fractional fillings.", "search": "A neutral's shapes, conformers and spins were searched with the learned potential OrbMol-v2, and then with DFT. Each ion was relaxed in its likely spins, first in def2-SVP, from the neutral's structure, from forms that the potential proposed and, with up to 8 atoms, from stretched and bent ones. It's the lowest form that any start reached, even if its bonds changed. Other isomers weren't searched for, and may lie lower.", "energies": "Differences of single points on those structures, with all electrons and scalar relativity (X2C), in x2c-TZVPPall with diffuse s, p and d functions (on H, x2c-TZVPall with a diffuse s). Each electronic state is the lowest found in ωB97X-D3(BJ), and the other methods start from it. Open shells are unrestricted, and so is a singlet where that was found to lower it. The main method is ωB97M-V, whose VV10 term is added after convergence, and B2GP-PLYP is a double hybrid. Each species has the spin that is lowest in ωB97M-V, unless all three other functionals put another lower. PBE0, and r²SCAN more so, tend to spread a hole or an extra electron too widely, which makes such ions too stable. An anion counts only if it holds its electron, in ωB97M-V and at its own structure, since the energy of one that doesn't depends on the basis.", "CCSD(T)": "On BHandHLYP's determinant of the same state, in x2c-QZVPPall with diffuse s to f functions (on H, x2c-TZVPPall with diffuse s and p). The empty orbitals are cut to the natural ones with fillings over about 10⁻⁴, and MP2 adds the rest. The valence is correlated, with the outer core of groups 1 to 12 and the filled d shell of groups 13 and 14. It isn't extrapolated to a complete basis.", "shared_terms": "Every method's value includes the same spin–orbit shift, from two-component X2C with Boettger's screening, in a split-valence basis, with 30% exact and 70% non-collinear Slater exchange, whose spin part is scaled where a transition metal's spin would otherwise change. In tests that scaling itself lowered a state by up to 0.14 eV (2% of an ionisation energy), and which states had it isn't recorded. The shift can also miss much of a degenerate level's lowering, which matters most in small radicals of heavy metals. Adiabatic values and thresholds are for 0 K, with the same unscaled zero-point energies. Vertical ones have none. An affinity is positive where the anion lies below the neutral.", "neutrals_whose_search_was_refined_in_PBE0-D3(BJ)_in_dft": ["Mn(allyl)", "allyl"]}, "checks_against_measurements": ["On 24 measured vertical ionisation energies of transition metals' compounds (d⁰ and d¹⁰ halides and oxides, metallocenes and two carbonyls), ωB97M-V is off by a mean of 0.22 eV (2.3%), which passes the limit of 5% that was set beforehand, as do its trends. It had no case like this one, so this counts as unchecked.", "On 23 measured adiabatic ionisation energies of transition metals' compounds (small oxides, carbonyls, Cp compounds and three monofluorides), ωB97M-V is off by a mean of 0.22 eV (2.9%), which passes the limit of 5% that was set beforehand, as do its trends. It had no case like this one, so this counts as unchecked.", "On 36 measured adiabatic electron affinities of transition metals' compounds (mostly oxides and carbonyls, with only two halides), ωB97M-V is off by a mean of 0.20 eV (9.8%), which passes the limit of 12% that was set beforehand, as do its trends. It had no case like this one, so this counts as unchecked.", "On 14 measured vertical detachment energies (two thirds of them of metal halides' closed-shell anions), ωB97M-V is off by a mean of 0.13 eV (2.7%), but that is too few to judge. It gave no value for 1 more. Its mean signed error is -2.0%, and its largest is 0.22 eV. Its differences between related molecules are 17% off, and 5 of the 5 that are clearly not zero have the right sign. The other methods' mean errors are PBE0-D3(BJ) 11.1% on 14, r²SCAN-D4 15.0% on 14, B2GP-PLYP-D3(BJ) 5.4% on 14, CCSD(T) 1.2% on 14.", "On 16 measured thresholds of dissociative ionisation (of halomethanes, three hydrides and three carbonyls), ωB97M-V is off by a mean of 0.25 eV (2.1%), which passes the limit of 3% that was set beforehand, as do its trends. It had no case like this one, so this counts as unchecked.", "Vertical affinities and the other thresholds have no check of their own."], "check_of_the_search": "120 of these molecules, of up to 25 atoms, were drawn at random and calculated again from other starts, with twice the search. Of 63 main-group ones, 59 kept their ionisation energies and adiabatic affinity within 0.05 eV (about 0.5% of an ionisation energy), and in 1 a value changed by over 0.2 eV or only one search found the ion. Of 57 with a transition metal, 54 kept their ionisation energies and adiabatic affinity within 0.05 eV (about 0.5% of an ionisation energy), and in none a value changed by over 0.2 eV or only one search found the ion.", "check_in_a_second_code": "Psi4 1.11 repeated ωB97M-V's single points for 56 small molecules drawn at random, from its own first guess and with no search for the electronic state. Of 99 adiabatic ionisation energies and affinities, 88 agree within 0.02 eV (about 0.2% of an ionisation energy, or 1% of an affinity), and 9 differ by over 0.1 eV. In 8 of those Psi4's total energies are the higher, as they would be if it stopped in a higher state. The median difference is 0.3 meV. ", "ionisation": {"vertical_ionisation_energy": {"eV": {"ωB97M-V": 6.81, "PBE0-D3(BJ)": 6.93, "r²SCAN-D4": 7.07, "B2GP-PLYP-D3(BJ)": 6.93, "CCSD(T)": 7.07}, "agreement": "They agree on its sign, and span 0.26 eV (4% of ωB97M-V's).", "of_which_eV": {"spin–orbit": 0.0}}, "adiabatic_ionisation_energy": {"eV": {"ωB97M-V": 6.63, "PBE0-D3(BJ)": 6.71, "r²SCAN-D4": 6.79, "B2GP-PLYP-D3(BJ)": 6.72, "CCSD(T)": 6.78}, "agreement": "They agree on its sign, and span 0.16 eV (2% of ωB97M-V's).", "of_which_eV": {"zero-point": 0.02, "spin–orbit": 0.0}}, "the_ion's_relaxation_from_the_neutral's_structure_in_ωB97M-V_eV": -0.2, "the_orbital_that_is_emptied_in_ωB97M-V": {"percent_on": {"Mn 4s": 81, "C 2p": 8, "beyond the free atoms' filled and partly filled shells": 7}, "rms_radius_Å": 1.9, "without_that_electron_it_is_a": "sextet"}}, "attachment": {"vertical_electron_affinity": {"eV": {"ωB97M-V": 0.76, "PBE0-D3(BJ)": 0.48, "r²SCAN-D4": 0.44, "B2GP-PLYP-D3(BJ)": 0.58, "CCSD(T)": 0.69}, "agreement": "They agree on its sign, and span 0.32 eV (42% of ωB97M-V's).", "of_which_eV": {"spin–orbit": 0.0}}, "adiabatic_electron_affinity": {"eV": {"ωB97M-V": 0.84, "PBE0-D3(BJ)": 0.57, "r²SCAN-D4": 0.4, "B2GP-PLYP-D3(BJ)": 0.79, "CCSD(T)": 0.73}, "agreement": "They agree on its sign, and span 0.44 eV (52% of ωB97M-V's).", "of_which_eV": {"zero-point": 0.01, "spin–orbit": 0.0}}, "anion's_vertical_detachment_energy": {"eV": {"ωB97M-V": 1.29, "PBE0-D3(BJ)": 0.93, "r²SCAN-D4": 0.82, "B2GP-PLYP-D3(BJ)": 1.12, "CCSD(T)": 1.21}, "agreement": "They agree on its sign, and span 0.47 eV (36% of ωB97M-V's).", "of_which_eV": {"spin–orbit": 0.0}}, "the_ion's_relaxation_from_the_neutral's_structure_in_ωB97M-V_eV": -0.07, "the_extra_electron's_orbital_in_the_relaxed_anion_in_ωB97M-V": {"percent_on": {"Mn 4s": 83, "beyond the free atoms' filled and partly filled shells": 9}, "rms_radius_Å": 2.3, "without_that_electron_it_is_a": "septet"}}, "breaking": {"a_threshold_is": "The least energy that an electron has to bring, for two parts at rest in their lowest forms. An ion can appear later than that, since no barrier or rate of breaking is calculated, and attachment happens only at the molecule's resonances, which aren't calculated either. A negative threshold means that the step gives out energy. To break a bond into neutrals or an ion pair, an electron usually has to excite the molecule first, which can take several eV more than the energy given. Only the breaks that are listed were calculated, and another, such as one within a ligand or the loss of H2 or HX, may need less.", "breaks": [{"parts": [{"species": "Mn", "name": "manganese atom", "spins": {"Mn": "sextet", "Mn⁺": "septet"}, "in_ωB97M-V_eV": {"adiabatic ionisation energy": 7.56}, "notes": ["The lowest form found of Mn⁻ doesn't hold its electron in ωB97M-V."]}, {"species": "allyl", "name": "allyl radical", "spins": {"allyl": "doublet", "allyl⁺": "singlet", "allyl⁻": "singlet"}, "in_ωB97M-V_eV": {"adiabatic ionisation energy": 8.01, "adiabatic electron affinity": 0.49}}], "thresholds": [{"bond dissociation energy at 0 K": "Mn(allyl) → Mn + allyl", "eV": {"ωB97M-V": 0.86, "PBE0-D3(BJ)": 1.28, "r²SCAN-D4": 1.54, "B2GP-PLYP-D3(BJ)": 0.96, "CCSD(T)": 1.11}, "agreement": "They agree on its sign, and span 0.68 eV (79% of ωB97M-V's).", "of_which_eV": {"zero-point": -0.06, "spin–orbit": 0.0}}, {"dissociative ionisation": "e⁻ + Mn(allyl) → Mn⁺ + allyl + 2 e⁻", "eV": {"ωB97M-V": 8.43, "PBE0-D3(BJ)": 8.41, "r²SCAN-D4": 8.5, "B2GP-PLYP-D3(BJ)": 8.32, "CCSD(T)": 8.51}, "agreement": "They agree on its sign, and span 0.19 eV (2% of ωB97M-V's).", "of_which_eV": {"zero-point": -0.06, "spin–orbit": 0.0}, "dissociation_energy_of_Mn(allyl)⁺_into_these_in_ωB97M-V_eV": 1.8}, {"dissociative ionisation": "e⁻ + Mn(allyl) → Mn + allyl⁺ + 2 e⁻", "eV": {"ωB97M-V": 8.88, "PBE0-D3(BJ)": 9.47, "r²SCAN-D4": 9.85, "B2GP-PLYP-D3(BJ)": 8.93, "CCSD(T)": 9.2}, "agreement": "They agree on its sign, and span 0.97 eV (11% of ωB97M-V's).", "of_which_eV": {"zero-point": 0.01, "spin–orbit": 0.0}, "dissociation_energy_of_Mn(allyl)⁺_into_these_in_ωB97M-V_eV": 2.25}, {"dissociative attachment": "e⁻ + Mn(allyl) → Mn + allyl⁻", "eV": {"ωB97M-V": 0.38, "PBE0-D3(BJ)": 0.88, "r²SCAN-D4": 1.2, "B2GP-PLYP-D3(BJ)": 0.49, "CCSD(T)": 0.63}, "agreement": "They agree on its sign, and span 0.82 eV (216% of ωB97M-V's).", "of_which_eV": {"zero-point": -0.13, "spin–orbit": 0.0}, "dissociation_energy_of_Mn(allyl)⁻_into_these_in_ωB97M-V_eV": 1.22}, {"ion pair": "e⁻ + Mn(allyl) → Mn⁺ + allyl⁻ + e⁻", "eV": {"ωB97M-V": 7.94, "PBE0-D3(BJ)": 8.0, "r²SCAN-D4": 8.16, "B2GP-PLYP-D3(BJ)": 7.86, "CCSD(T)": 8.03}, "agreement": "They agree on its sign, and span 0.30 eV (4% of ωB97M-V's).", "of_which_eV": {"zero-point": -0.13, "spin–orbit": 0.0}}]}], "notes": ["In ωB97M-V the lowest dissociative ionisation here is e⁻ + Mn(allyl) → Mn⁺ + allyl + 2 e⁻, at 8.43 eV. It's the lowest in the other methods too."]}, "structures": [{"species": "Mn(allyl)", "spin": "septet", "⟨S²⟩_in_ωB97M-V": 12.01, "spins_relaxed": ["quintet", "septet"], "electronic_energies_of_other_low_spins_over_this_one_eV": {"quintet": {"ωB97M-V": 0.16, "PBE0-D3(BJ)": 0.53, "r²SCAN-D4": 0.69, "B2GP-PLYP-D3(BJ)": 0.41, "note": "This is a mixture of spins (⟨S²⟩ is 6.59 in ωB97M-V), so the pure quintet's gap may differ much."}}, "in_ωB97X-D3(BJ)": {"parts": [{"part": "Mn", "count": 1, "Hirshfeld_charge_e": 0.22, "Hirshfeld_spin": 5.69}, {"part": "allyl", "count": 1, "distances_Å": {"Mn–C": [2.303, 2.305, 2.307]}, "Hirshfeld_charge_e": -0.22, "Hirshfeld_spin": 0.31}], "zero_point_energy_eV": 1.865, "atoms_Å": "Mn 0.000 0.000 0.000; C 1.849 1.258 -0.556; C 1.293 1.814 0.602; C 0.995 1.095 1.765; H 2.529 0.410 -0.463; H 1.974 1.863 -1.444; H 0.815 2.788 0.494; H 1.614 0.235 2.030; H 0.491 1.581 2.590"}}, {"species": "Mn(allyl)⁺", "spin": "sextet", "⟨S²⟩_in_ωB97M-V": 8.77, "spins_relaxed": ["doublet", "quartet", "sextet", "octet"], "electronic_energies_of_other_low_spins_over_this_one_eV": {"quartet": {"ωB97M-V": 0.39, "PBE0-D3(BJ)": 0.45, "r²SCAN-D4": 0.27, "B2GP-PLYP-D3(BJ)": 0.69, "note": "This is a mixture of spins (⟨S²⟩ is 4.17 in ωB97M-V), so the pure quartet's gap may differ much."}}, "starts_relaxed": {"by the learned potential": 46, "by DFT": 7}, "in_ωB97X-D3(BJ)": {"parts": [{"part": "Mn", "count": 1, "Hirshfeld_charge_e": 0.84, "Hirshfeld_spin": 4.71}, {"part": "allyl", "count": 1, "distances_Å": {"Mn–C": [2.029, 2.277, 2.483]}, "Hirshfeld_charge_e": 0.15, "Hirshfeld_spin": 0.28}], "zero_point_energy_eV": 1.882, "atoms_Å": "Mn 0.000 0.000 0.000; C 1.954 1.303 -0.806; C 1.347 1.811 0.302; C 0.997 0.984 1.467; H 2.468 0.337 -0.769; H 2.106 1.898 -1.698; H 0.943 2.821 0.252; H 1.785 0.305 1.804; H 0.493 1.483 2.288"}}, {"species": "Mn(allyl)⁻", "spin": "sextet", "⟨S²⟩_in_ωB97M-V": 8.77, "spins_relaxed": ["doublet", "quartet", "sextet", "octet"], "starts_relaxed": {"by the learned potential": 36, "by DFT": 6}, "in_ωB97X-D3(BJ)": {"parts": [{"part": "Mn", "count": 1, "Hirshfeld_charge_e": -0.38, "Hirshfeld_spin": 4.92}, {"part": "allyl", "count": 1, "distances_Å": {"Mn–C": [2.604, 2.647, 2.652]}, "Hirshfeld_charge_e": -0.62, "Hirshfeld_spin": 0.08}], "zero_point_energy_eV": 1.85, "atoms_Å": "Mn 0.000 0.000 0.000; C 0.462 -2.518 0.693; C 1.622 -2.036 0.089; C 1.778 -1.546 -1.207; H -0.380 -2.852 0.093; H 0.468 -2.817 1.734; H 2.452 -1.832 0.768; H 2.732 -1.148 -1.534; H 1.059 -1.792 -1.985"}}], "run_times": ["ωB97X-D3(BJ) relaxations of a neutral species, with its vibrations, and its single points in four functionals and with spin–orbit coupling, and its ions at that structure, its Hartree–Fock orbitals and its dipole in small fields, in PySCF, 3 runs (1 to 9 atoms): 144 to 892 s each on 4 vCPUs (AMD EPYC).", "CCSD(T) in a quadruple-zeta basis, in PySCF, 6 runs (9 atoms): 423 to 1,165 s each on 8 vCPUs (AMD EPYC).", "search over the ions' shapes, conformers and spins, with the learned potential OrbMol-v2, 2 runs (8 to 9 atoms): 38 s each on 4 vCPUs (AMD EPYC).", "ωB97X-D3(BJ) relaxations of a cation, with its vibrations, and its single points in four functionals and with spin–orbit coupling, in PySCF, 3 runs (1 to 9 atoms): 63 to 1,333 s each on 4 vCPUs (AMD EPYC).", "ωB97X-D3(BJ) relaxations of an anion, with its vibrations, and its single points in four functionals and with spin–orbit coupling, in PySCF, 2 runs (8 to 9 atoms): 205 to 1,370 s each on 4 vCPUs (AMD EPYC).", "CCSD(T) in a quadruple-zeta basis, in PySCF, 5 runs (1 to 8 atoms): 14 to 119 s each on 4 vCPUs (AMD EPYC).", "ωB97X-D3(BJ) relaxations of an anion, in PySCF (1 atoms): 44 s on 4 vCPUs (AMD EPYC)."]}